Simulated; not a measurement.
{"formula": "K2CuF4", "space_group": "Cmce", "property": "phonon spectrum", "method": {"name": "harmonic phonons by finite displacements in r²SCAN", "program": "The DFT code for the forces and phonopy 4.13 for the interpolation, with our own scripts for the force constants and sums", "known_error": "In our tests of r²SCAN on magnetic insulators, mostly with a U, the highest optical frequency at Γ, without any longitudinal shift, was typically 1% from the measured one and at worst 35% (17 crystals), and the entropy, which lacks the spins' part, up to 22% too low (4)."}, "notes": ["The force constants are from frozen waves at 6 distinct wavevectors, on a superlattice that is at least 11 Å across.", "The LO–TO splitting is from Born charges and ε∞ found by perturbation theory with PBEsol+U, on the crystal as relaxed in PBEsol+U, with a U of 7 eV on Cu, so the longitudinal modes and the highest frequency are less sure than the rest.", "The optical frequencies at Γ are without the shift of the longitudinal modes.", "The sums over the modes are given whether or not the crystal survives to each temperature, and leave out anharmonicity, thermal expansion and the spins' part.", "An instability between the calculated wavevectors could be missed, as could a weak one to a uniform strain.", "The Debye temperature is that of a Debye spectrum with the same mean frequency, and can lie far from the usual one, which rests on the sound waves.", "The dispersion's lines are in the reciprocal axes of the conventional cell, and run from Γ up to the wave that doubles the primitive cell. A point with * is interpolated, which is least sure for the lowest branches, and can make a real mode imaginary. At ζ = 0 the longitudinal modes have their shift for that direction.", "Wavevectors q are in the reciprocal axes of the conventional cell.", "The remaining notes are on the crystal's structure and ground state.", "r²SCAN can choose the wrong magnetic order, or give one to a crystal that really has none."], "caution": "The crystal's structure or ground state is in some doubt; see the notes after the results.", "values": {"has_imaginary_modes": false, "highest_frequency_cm-1": 522, "optical_frequencies_at_gamma_cm-1": [54, 64, 102, 104, 104, 107, 110, 117, 119, 121, 122, 138, 138, 139, 149, 151, 156, 160, 170, 175, 175, 187, 225, 226, 233, 243, 247, 250, 250, 255, 278, 302, 330, 401, 416, 420, 466, 482, 482], "highest_longitudinal_frequency_at_gamma_cm-1": 522, "frequencies_at_zone_boundary_cm-1": {"q = (1, 0, 0)": [40, 40, 54, 64, 93, 93, 103, 109, 110, 113, 117, 119, 122, 122, 131, 131, 139, 149, 151, 156, 160, 161, 165, 179, 180, 225, 226, 233, 243, 247, 250, 251, 256, 292, 302, 339, 420, 425, 466, 469, 482, 482], "q = (0, 0, 1/2)": [53, 53, 73, 73, 92, 92, 107, 107, 109, 109, 120, 120, 126, 126, 130, 130, 137, 137, 164, 164, 172, 172, 175, 175, 198, 198, 235, 235, 242, 242, 265, 265, 269, 269, 328, 328, 418, 418, 425, 425, 502, 502], "q = (1/2, 1/2, 0)": [61, 61, 80, 80, 90, 90, 104, 104, 118, 118, 122, 122, 125, 125, 126, 126, 136, 136, 160, 160, 168, 168, 172, 172, 198, 198, 236, 236, 242, 242, 261, 261, 271, 271, 321, 321, 421, 421, 432, 432, 502, 502], "q = (1, 0, 1/2)": [67, 67, 87, 87, 91, 91, 101, 101, 111, 111, 120, 120, 127, 127, 128, 128, 151, 151, 155, 155, 159, 159, 168, 168, 197, 197, 236, 236, 241, 241, 254, 254, 273, 273, 321, 321, 421, 421, 437, 437, 502, 502], "q = (1/2, 1/2, 1/2)": [82, 82, 83, 83, 87, 87, 90, 90, 97, 97, 125, 125, 131, 131, 138, 138, 149, 149, 163, 163, 169, 169, 186, 186, 190, 190, 224, 224, 251, 251, 263, 263, 275, 275, 313, 313, 426, 426, 438, 438, 484, 484]}, "dispersion_cm-1": {"(ζ, 0, 0)": {"ζ = 0": [0, 0, 0, 54, 64, 102, 104, 104, 107, 110, 117, 119, 121, 122, 138, 138, 139, 149, 151, 156, 160, 175, 175, 187, 202, 225, 226, 233, 243, 247, 250, 251, 255, 287, 302, 330, 401, 420, 466, 482, 482, 490], "ζ = 1/2*": [26, 27, 59, 59, 67, 99, 99, 106, 107, 113, 113, 119, 122, 133, 134, 134, 135, 142, 150, 150, 170, 173, 177, 178, 189, 225, 225, 233, 243, 248, 248, 254, 254, 290, 300, 335, 410, 420, 466, 481, 482, 482], "ζ = 1": [40, 40, 54, 64, 93, 93, 103, 109, 110, 113, 117, 119, 122, 122, 131, 131, 139, 149, 151, 156, 160, 161, 165, 179, 180, 225, 226, 233, 243, 247, 250, 251, 256, 292, 302, 339, 420, 425, 466, 469, 482, 482]}, "(0, ζ, 0)": {"ζ = 0": [0, 0, 0, 54, 64, 102, 104, 104, 110, 117, 119, 120, 122, 138, 138, 139, 141, 149, 156, 157, 160, 170, 175, 176, 187, 225, 233, 243, 247, 250, 251, 255, 278, 288, 302, 330, 401, 416, 420, 466, 482, 522], "ζ = 1/2*": [53, 68, 73, 87, 91, 92, 101, 108, 109, 112, 119, 123, 124, 127, 129, 131, 131, 153, 155, 158, 165, 168, 171, 176, 196, 199, 233, 238, 241, 242, 253, 266, 270, 272, 322, 326, 416, 421, 425, 439, 500, 505], "ζ = 1": [40, 40, 54, 64, 93, 93, 103, 109, 110, 113, 117, 119, 122, 122, 131, 131, 139, 149, 151, 156, 160, 161, 165, 179, 180, 225, 226, 233, 243, 247, 250, 251, 256, 292, 302, 339, 420, 425, 466, 469, 482, 482]}, "(0, 0, ζ)": {"ζ = 0": [0, 0, 0, 54, 64, 104, 104, 105, 107, 117, 119, 121, 122, 135, 138, 138, 149, 151, 151, 156, 160, 170, 175, 175, 187, 226, 233, 243, 247, 250, 251, 255, 278, 288, 302, 330, 401, 416, 420, 466, 482, 522], "ζ = 1/4*": [30, 41, 59, 59, 73, 94, 105, 105, 111, 115, 119, 121, 132, 133, 134, 135, 139, 144, 145, 166, 167, 172, 175, 175, 191, 215, 236, 238, 244, 248, 253, 259, 274, 282, 311, 335, 403, 416, 419, 453, 489, 516], "ζ = 1/2": [53, 53, 73, 73, 92, 92, 107, 107, 109, 109, 120, 120, 126, 126, 130, 130, 137, 137, 164, 164, 172, 172, 175, 175, 198, 198, 235, 235, 242, 242, 265, 265, 269, 269, 328, 328, 418, 418, 425, 425, 502, 502]}}, "density_of_states": {"bin_width_cm-1": 40, "percent_of_modes": [1, 8, 17, 20, 14, 7, 13, 3, 2, 0, 7, 2, 5, 0]}, "mean_frequency_cm-1": 207, "mean_frequency_by_element_cm-1": {"K": 128, "Cu": 223, "F": 242}, "debye_temperature_of_the_mean_frequency_K": 396, "widest_gap_cm-1": 56, "branch_groups": [{"branches": 34, "range_cm-1": [0, 292], "kinetic_energy_percent": {"F": 51, "K": 35, "Cu": 14}}, {"branches": 2, "range_cm-1": [300, 344], "kinetic_energy_percent": {"F": 98}}, {"branches": 6, "range_cm-1": [400, 522], "kinetic_energy_percent": {"F": 80, "Cu": 20}}], "zero_point_energy_meV_per_atom": 38.4, "vibrational_free_energy_meV_per_atom": {"50 K": 38, "100 K": 35, "200 K": 18, "298 K": -9, "600 K": -133, "1000 K": -356}, "vibrational_entropy_J_per_K_mol_atoms": {"50 K": 2.9, "100 K": 9.9, "200 K": 21.9, "298 K": 30.5, "600 K": 47.0, "1000 K": 59.5}, "isochoric_heat_capacity_J_per_K_mol_atoms": {"50 K": 6.3, "100 K": 13.9, "200 K": 20.3, "298 K": 22.5, "600 K": 24.3, "1000 K": 24.7}, "isochoric_specific_heat_at_298_K_J_per_g_K": 0.725, "mean_on_site_force_constant_N_per_m": {"K": 42, "Cu": 254, "F": 83}, "rms_displacement_along_one_axis_at_298_K_Å": {"K": 0.133, "Cu": 0.095, "F": 0.141}, "rms_displacement_along_one_axis_at_0_K_Å": {"K": 0.062, "Cu": 0.042, "F": 0.072}, "rms_displacement_by_axis_at_298_K_Å": {"K": {"a": 0.109, "b": 0.143, "c": 0.143}, "Cu": {"a": 0.097, "b": 0.094, "c": 0.094}, "F": {"a": 0.131, "b": 0.145, "c": 0.145}}}, "measured": ["Measured on K2CuF4 (tetragonal): Debye temperature 328.3 K (298 K, from elastic constants, from room-temperature elastic constants, Hill average, Brillouin scattering).", "Measured on K2CuF4 (tetragonal): Debye temperature 328.3 K (298 K, from elastic constants, Hill average of measured single-crystal constants, Brillouin scattering)."], "structure": {"cell": {"a": 12.695, "b": 5.835, "c": 5.835}, "sites": [["K", "8d", 0.3584, 0, 0], ["Cu", "4a", 0, 0, 0], ["F", "8d", 0.1531, 0, 0], ["F", "8f", 0, 0.2304, 0.2304]], "relaxed_in": "r²SCAN", "starting_structure": "a measured one from the Crystallography Open Database"}, "ground_state": {"method": "r²SCAN", "program": "dft", "energy_above_hull_meV_per_atom": 0, "magnetic_order": "ferromagnetic", "kind_of_order_is_decided_in_this_method": false}, "notes_on_the_results": {"notes": ["The zone's boundary is listed only where a wave doubles the cell. The softest mode there has 36% of its kinetic energy on F, 33% on Cu and 31% on K, and moves the atoms mostly along c.", "The forces are those of its calculated ferromagnetic order at 0 K.", "The remaining notes are on the crystal's structure and ground state.", "The magnetic order is undecided, since the lowest states are too close to rank with confidence.", "Without a U, the gap in r²SCAN of a compound with moments on an open d shell can be several times too narrow."]}, "run_times": {"this_property": ["r²SCAN single point (14 atoms, 128 k-points, spin-polarised): 31 s on 4 vCPUs (AMD EPYC).", "r²SCAN single point, 59 runs (spin-polarised): from 12 s (14 atoms, 128 k-points) to 64 s (28 atoms, 64 k-points) on 16 vCPUs (AMD EPYC), summing to 39 min.", "PBEsol+U single point, 5 runs (14 atoms, spin-polarised): from 9 s (36 k-points, light settings) to 27 s (200 k-points) on 4 vCPUs (AMD EPYC), summing to 71 s.", "PBEsol+U search for the lowest filling of the orbitals, 2 runs (14 atoms, 3×3×3 k-mesh, spin-polarised, light settings): 7 to 53 s each on 4 vCPUs (AMD EPYC).", "PBEsol+U relaxation (14 atoms, 48 k-points, spin-polarised, 5 steps): 21 s on 4 vCPUs (AMD EPYC).", "PBEsol+U single point with band energies, 2 runs (14 atoms, 200 k-points, spin-polarised): 15 s (bands at 77 k-points) and 16 s (bands at 42 k-points) on 16 vCPUs (AMD EPYC).", "PBEsol+U DFPT permittivity and Born charges with their ground state (14 atoms, 48 k-points, further k-points of its own for the field's response, spin-polarised): 20 s on 16 vCPUs (AMD EPYC).", "phonopy, phonon spectrum and thermal properties from given force constants (14 atoms): 4 s on 4 vCPUs (AMD EPYC).", "phonopy, phonon density of states from given force constants (14 atoms): 2 s on 4 vCPUs (AMD EPYC).", "phonopy, phonon dispersion from given force constants (14 atoms): 1 s on 4 vCPUs (AMD EPYC).", "Together these used 11 vCPU-hours."]}}